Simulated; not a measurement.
{"formula": "Sb2Te3", "space_group": "C2/m", "property": "lattice thermal conductivity", "of": {"temperature_K": 300}, "method": {"name": "the phonons' Boltzmann equation by relaxation times, with three-phonon and isotope scattering, and wave-like tunnelling between branches, on forces from r²SCAN+rVV10", "program": "The DFT code and phono3py 4.13, with our own scripts for the force constants", "known_error": "In our tests near 300 K, some in PBEsol, crystals that were too anharmonic for this method or had imaginary modes came out at 0.3 to 4 times the measured value."}, "notes": ["An element's sites are numbered in the order in which the structure lists them.", "Wavevectors q are in the reciprocal axes of the conventional cell.", "The values leave out spin–orbit coupling.", "The remaining notes are on the crystal's structure and ground state.", "Without spin–orbit coupling, a narrow gap in r²SCAN+rVV10 of a compound of Sb, Te, Hg or Tl can be too wide as well as too narrow.", "With spin–orbit coupling a gap in r²SCAN+rVV10 is usually too narrow, so it needn't be nearer the real one than the gap without."], "caution": "Some of these results are doubtful; see the notes after them.", "structure": {"cell": {"a": 15.457, "b": 4.247, "c": 10.175, "beta": 95.4}, "sites": [["Sb", "4i", 0.0185, 0, 0.2855], ["Sb", "4i", 0.2352, 0, 0.6837], ["Te", "4i", 0.1698, 0, 0.1454], ["Te", "4i", 0.3638, 0, 0.5035], ["Te", "4i", 0.427, 0, 0.1381]], "relaxed_in": "r²SCAN+rVV10", "starting_structure": "a calculated one from the Materials Project"}, "values": {"conductivity_W_per_m_K": null}, "ground_state": {"method": "r²SCAN+rVV10", "program": "dft", "energy_above_hull_meV_per_atom": 35, "magnetic_order": "none"}, "notes_on_the_results": {"notes": ["The conductivity isn't settled, since the fitted force constants give imaginary phonons, among them one of 4i cm⁻¹ at q = (1, 0, 1/2) (in the Brillouin zone of C2/m), moving the atoms mostly along b, with 51% of its kinetic energy on Te (19% on Te1 and 16% on Te2) and 49% on Sb (33% on Sb2 and 16% on Sb1), which may be the fit's error or a real instability.", "With the imaginary modes simply left out, phono3py gives 1.0 W/(m K) at 300 K, as a mean over directions, with principal values from 0.44 to 1.8. That is by relaxation times and tunnelling, and without four-phonon scattering. It may be far off, and counts as no value. In our test in DFT, five real crystals with modes of up to 110i cm⁻¹ came out at 0.3 to 1.9 times their measured conductivities.", "In its harmonic spectrum, by frozen waves, a mode at Γ or on the zone's boundary is too soft, beside the calculation's noise, to be sure of its frequency or that it's real.", "The remaining notes are on the crystal's structure and ground state.", "The crystal lies 35 meV per atom above another structure of this formula, a measured one (COD 9007590) in space group R-3m, whose strongest bonds, judged by their lengths, form layers."]}, "run_times": {"this_property": ["Drawing of randomly displaced supercells: 1 s on 4 vCPUs (AMD EPYC).", "r²SCAN+rVV10 single point, 146 runs: from 17 s (30 atoms, 18 k-points) to 98 s (50 atoms, 40 k-points) on 16 vCPUs, summing to 87 min.", "r²SCAN DFPT permittivity and Born charges with their ground state (10 atoms, 120 k-points, 360-point k-mesh for the density and further k-points of its own for the field's response): 5.9 min on 16 vCPUs (AMD EPYC).", "phono3py, harmonic phonons, after a fit of force constants to given forces (10 atoms, 1,050 q-points): 58 s on 16 vCPUs (AMD EPYC).", "phono3py, phonon Boltzmann transport by relaxation times with three-phonon scattering, after a fit of force constants to given forces (10 atoms, 1,050 q-points): 3.5 min on 16 vCPUs (Intel Xeon).", "Together these used 26 vCPU-hours."]}}